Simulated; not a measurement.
{"formula": "W2Co5Rh", "space_group": "Amm2", "property": "plasma frequency and Fermi velocity", "method": {"name": "r²SCAN", "program": "The DFT code and BoltzTraP2 26.3.1", "known_error": "In our tests on 28 metals, its plasma frequencies missed the measured ones by 13% in the median and were mostly too high, most of all in the magnets Fe and FeSn, at 1.7 and 2.6 times the measured."}, "notes": ["BoltzTraP2 interpolated the bands from 195 irreducible k-points. The sums over the Fermi surface are at 300 K, without spin–orbit coupling. The plasma frequency is Drude's, unscreened. All electrons are taken to have one mean free path λ, which isn't calculated. Correlations that make electrons heavier are left out.", "These are the figures of the magnetic order that is given, and can change much with that order.", "The remaining notes are on the crystal's structure and ground state.", "r²SCAN puts the magnetic metals Cr, Fe and Co too low in energy beside many of their compounds, so one that has been made can seem unstable, most of all where that element is among its competing phases.", "r²SCAN can give a metal moments that are too large, or that the real one lacks, and can choose the wrong order."], "values": {"plasma_frequency_eV": 2.19, "rms_fermi_velocity_1e5_m_per_s": 1.97, "resistivity_times_mean_free_path_1e-16_ohm_m2": 22.4, "lowest_plasma_frequency_eV": 2.01, "highest_plasma_frequency_eV": 2.31, "resistivity_times_mean_free_path_along_best_axis_1e-16_ohm_m2": 19.5, "resistivity_times_mean_free_path_along_worst_axis_1e-16_ohm_m2": 28.9}, "structure": {"cell": {"a": 4.174, "b": 5.22, "c": 8.832}, "sites": [["W", "2a", 0, 0, 0], ["W", "2b", 0.5, 0, 0.3287], ["Co", "2a", 0, 0, 0.4997], ["Co", "4d", 0, 0.2471, 0.2414], ["Co", "4e", 0.5, 0.2464, 0.5796], ["Rh", "2b", 0.5, 0, 0.8228]], "relaxed_in": "r²SCAN", "starting_structure": "a calculated one from the Open Quantum Materials Database"}, "ground_state": {"method": "r²SCAN", "program": "dft", "energy_above_hull_meV_per_atom": 96, "magnetic_order": "antiferromagnetic"}, "notes_on_the_results": {"notes": ["The plasma frequency is 2.31 eV along b, 2.25 along a and 2.01 along c, with a root mean square of 2.19. On their own k-mesh, these sums have 0.57 states per eV and atom at the Fermi level.", "The resistivity times λ is 19.5 × 10⁻¹⁶ Ω m² along b, 20.9 along a and 28.9 along c, with a harmonic mean of 22.4."]}, "run_times": {"this_property": ["r²SCAN single point with band energies, 3 runs (16 atoms, 480 k-points, spin-polarised): from 47 s (bands at 80 k-points) to 1.9 min (bands at 320 k-points) on 16 vCPUs, summing to 4.5 min.", "BoltzTraP2, band interpolation and Boltzmann transport, 2 runs (16 atoms, 20 bands): 5 s (195 irreducible k-points) and 6 s (80 irreducible k-points) on 4 vCPUs (AMD EPYC).", "Together these used 73 vCPU-minutes."]}}